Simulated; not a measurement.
{"title": "Selective deposition: MoCl₅ [molybdenum pentachloride] on a layer of the inhibitor AcOH [acetic acid] on amorphous TiO₂ with 4.1 OH per nm²", "layer": {"each_molecule_binds_by": "AcOH + OH* → C₂H₃O₂* + H₂O", "molecules_in_the_full_cell": 6, "molecules_per_nm2": 4.1, "note": "The layer is taken as given here, whether or not it would form and last at a process's temperature."}, "notation": "A star marks what is bound to the surface, and an inhibitor's group is written as its formula in square brackets.", "series": [{"series": "Selective deposition: MoCl₅ [molybdenum pentachloride] on a layer of AcOH [acetic acid] on each surface", "what_changes": "the surface"}, {"series": "Selective deposition: each precursor on a layer of AcOH [acetic acid] on amorphous TiO₂ with 4.1 OH per nm²", "what_changes": "the precursor"}, {"series": "Selective deposition: MoCl₅ [molybdenum pentachloride] on a layer of each inhibitor on amorphous TiO₂ with 4.1 OH per nm²", "what_changes": "the inhibitor"}], "method": {"slab": "The slab is a free film of fixed area, which a learned potential quenched from the melt and r²SCAN+rVV10 relaxed. Its lower part is held, and its back is bare. r²SCAN+rVV10 chose the places of three split water molecules on top, and found none of the potential's annealed forms lower. Learned potentials proposed the layer's packing. For this record DFT relaxed all but the 47 held atoms of the slab's 147 (Ti₃₆C₁₂H₁₈O₈₁), in a periodic cell of 13.00 by 13.00 Å at 120° (1.46 nm²) that is 30 Å high. Those atoms and that height are the full layer's.", "dft": "Plane-wave PAW DFT, with a cutoff of 540 eV (around which the plane waves fade out), the Γ point alone, Gaussian smearing of 0.01 eV and a dipole correction. Each gas is one molecule in a box, at the same cutoff. Structures were converged on r²SCAN+rVV10's own forces, to 0.05 eV/Å, or at worst 0.1, unless a doubt says otherwise, by our optimiser, in which a learned potential only chooses the next point. Each energy is then a single point with a search for lower electronic states, magnetic ones included. The values in HSE06-D3(BJ), optB88-vdW and rev-vdW-DF2 are such single points on r²SCAN+rVV10's structures, and not those methods' own minima or saddles.", "search": "The structures were proposed by the potential PET-MAD (PET-MAD-S 1.6, learned from r²SCAN without spin), with D3(BJ) added. For binding, the whole precursor was dropped on the layer from up to 32 starts, and the lowest were briefly annealed with the layer. A reaction's own start counts as bound too, unless the potential's way in to it has a hump that would hinder it. A lower start behind such a hump is noted, or listed as a reaction if it binds by over 1.8 eV. Each search's energies count from the lowest, in DFT, of a few forms of the layer alone, among them any lower one that it had itself made. These reactions were searched, unless a note says otherwise: the sort that is fastest on the clean face and up to two others, at the roomiest places that the layer leaves, and the likeliest of a few sorts of attack on the inhibitor. For each, the precursor was lowered into the layer from up to 32 starts, held with its bonds half made, and annealed. The lowest structures were climbed to saddles, or scanned along those bonds. Where the top was low, the precursor was also drawn back out by stages, to look for a higher point on its way in. DFT then converged the best path's top and its products, but didn't follow the path between them. A saddle has a negative curvature in DFT along the reacting bonds, and may have soft unstable motions besides. Where none was reached, the top is a structure that springs held, without the springs' energy, which can lie above or below the true saddle. Where the way in has a top too, the values are for the one whose free energy at 500 K is estimated to be higher, and each rate takes whichever is higher by its own method and temperature. A second learned potential also annealed some of the best structures, and its structure is used where DFT found that clearly lower. A lower pose or path, or another reaction altogether, may exist.", "states": "All of these are r²SCAN+rVV10's, unless a key names another method. An atom's number is its place in the cell, and a bonded neighbour is any atom within about 1.3 times the sum of the covalent radii, which at a saddle can be a mere contact. Energies count from the surface before the step, with any arriving gas far away. Atoms' moments are Hirshfeld's. A slab's gap and edges are those of the whole thin slab at its k-points, surface states and underside included, so they aren't the material's own. The dipole is the whole cell's, and is positive where its positive end is on top. The room above a site is the mean distance to the inhibitors' nearest heavy atom from points 1.5, 3 and 4.5 Å above it, each counted up to 6 Å. Positions are those of the precursor and the atoms that hold it, with the vacuum along +z.", "rates": "Rates are by transition-state theory, from each named method's energies on r²SCAN+rVV10's structures, with a value for each temperature. The spread is the range of the methods' logarithms. rev-vdW-DF2 and optB88-vdW are close kin, so their agreement shows little. Gases are ideal, with their translation, rigid rotation, symmetry number and spin. Calculated vibrations are r²SCAN+rVV10's harmonic ones, of the whole molecule and of the surface's light atoms that it engages. A small imaginary one counts as real, and any under 50 cm⁻¹ is raised to that. Vibrations from the clean face are r²SCAN+rVV10's harmonic ones for the same sort of state without the inhibitor, so they leave out any entropy that crowding takes. Estimated vibrations come from a rule of ours, which turns a gas's rigid motions into soft vibrations and is fitted to calculated ones, so their prefactors are only typical ones. On 919 calculated states, most of them outside that fit, it misses the free energy's thermal part by 12% on average (about 13-fold in a rate at 280 °C), and by far more with bulky ligands, so it's shifted to match a like calculated state where there is one. Every site is taken to cover 0.2 nm², to match the calculated one, to ignore its neighbours and to trap each molecule that strikes it while it's empty. Desorption follows from that by detailed balance. “At once” marks a constant over kT/h, about 10¹³ s⁻¹, where this theory fails and no spread is given. A reaction's rate is how fast an unreacted site is converted for good, if that were its only reaction. A product can fall back until its by-product leaves, or until a further step uses it up, which is assumed to take a second. Only the time that a site spends unreacted is counted, so a rate can exceed that step's. The rate includes the wait for a molecule, so it can't exceed the collisions, and methods that all reach that limit may still differ on the barrier. Tunnelling, other conformers and a weakly bound molecule's free gliding are left out, so the spread isn't the whole error. These are single steps on an ideal face, and not rates of growth."}, "known_errors": ["A second check judged r²SCAN+rVV10's mean errors by pass marks that we fixed beforehand. Its measurements are mostly of small molecules, and its desorptions mostly of weakly bound ones, near 200 K. The 55 free-energy barriers to desorption from metals were 22% off, mostly too high, which passes, but is no better than guessing one value for all (rev-vdW-DF2 was 30% off, mostly too low, and misses). Without Au and Ag r²SCAN+rVV10's error is 32%, which would miss. The 31 on bare oxides and graphite were 18% off, which passes (rev-vdW-DF2 was 29% off, and misses). The 20 prefactors of desorption were 1.5 decades off, mostly too high, which only just passes, but is no better than guessing one value for all. The 16 free-energy barriers to a first reaction on metals were 26% off, mostly too low, which misses (rev-vdW-DF2 was 26% off, mostly too low, and misses). The 14 free-energy barriers to a layer's decomposition on metals were 51% off, mostly too high, which misses, and is no better than guessing one value for all (rev-vdW-DF2 was 50% off, and misses). The worst was four times too high, in a perfect layer that left its fragments no free site, and 3 more layers gave no value. The 10 chances that a precursor reacts at a collision were 4.2 decades off, too high in 8, which misses, and is no better than guessing one value for all (rev-vdW-DF2 was 4.0 decades off, too high in 8, and misses). About half of those references are our estimates from the dose that saturates a face, whereas the calculation is for its best site. The 12 chances that H₂ or CH₄ reacts at a collision with a metal were 1.6 decades off, too high in 12, which passes (rev-vdW-DF2 was 1.0 decades off, too high in 10, and passes). The 43 full layers' densities were 27% off, which misses. On metals the outcome was right for 42 of 43 molecules that react on heating, and 18 of 27 that leave whole, which misses. Another 5 of its slowest cases hadn't ended. No rate was checked for a precursor of Mo, Ru or Hf, on a native oxide, or for any precursor on a layer.", "The layer is one packing in a small periodic cell, on an ideal slab, and a missing molecule repeats in every cell. A real layer has a range of gaps, and boundaries and dirt, and can spread aside to make room. A co-reactant can also change it, as by hydrolysing a silane's remaining ligands. So these numbers don't say whether a real film grows. No barrier in a layer has been checked against a measurement.", "Forty cases on layers were searched again, from another seed and with twice the effort. In r²SCAN+rVV10, 76 bound states moved by 0.06 eV on average (5% of the binding), and three were lower by 0.2 to 0.9 eV. 126 reactions' tops moved by 0.15 eV (13% of their mean distance from the gas's level): 12 were lower by 0.2 to 1.3 eV, and 14 higher by 0.2 to 1.0. Both searches share their potentials and their rules for sites, and can miss the same path.", "Outside the rates, energies are electronic ones, extrapolated to no smearing, with no zero-point, thermal or entropy terms and no spin–orbit coupling. They hold for this slab and coverage, and the slab's size wasn't varied for this case.", "These are calculated steps on ideal slabs, and no forecast of whether or where a film grows, even where the methods agree. A rule that we built on such steps called 22 of 50 published cases of selective deposition rightly (44%), where always saying “no selectivity” gets 25."], "doubts": ["Some of these results are doubtful; see the notes after them."], "on_the_full_layer": {"doubts": ["Some of these results are doubtful; see the notes after them."], "the_layer_alone": {"room_above_the_roomiest_site_Å": 3.5, "gap_eV": {"r²SCAN+rVV10": 2.88, "HSE06-D3(BJ)": 4.14}, "band_edges_from_the_vacuum_eV": {"r²SCAN+rVV10": {"highest_filled": -6.67, "lowest_empty": -3.8}, "HSE06-D3(BJ)": {"highest_filled": -7.51, "lowest_empty": -3.37}}, "dipole_e_Å": 1.1}, "binding": {"value": {"quantity": "adsorption energy of the whole precursor, which is negative where it binds", "eV": {"r²SCAN+rVV10": -1.09, "HSE06-D3(BJ)": -1.1, "optB88-vdW": -1.11, "rev-vdW-DF2": -0.93}, "agreement": "The slab's 4 methods with dispersion agree on the sign, and span 0.18 eV, or 17% of r²SCAN+rVV10's value."}, "held_by": "bonding of its Mo to an inhibitor's O", "shortest_distances_Å": {"its Mo to an inhibitor's O": 2.15}, "height_of_its_Mo_above_the_undisturbed_layer's_highest_heavy_atom_Å": 1.6, "bader_charge_of_the_bound_molecule_e": -0.11}, "reactions": [{"sort": "scission of its Mo–Cl bond", "equation": "MoCl₅ → MoCl₄* + Cl*", "outcome": "DFT converged a saddle, which in the learned potential leads from the whole precursor to the products. On the way in between the inhibitors, the potential found no hump that lay above both its own top of the reaction and a level 1.1 eV under the gas.", "values": [{"quantity": "energy of the saddle, from the layer and the gas apart", "eV": {"r²SCAN+rVV10": -0.49, "HSE06-D3(BJ)": -0.45, "optB88-vdW": -0.58, "rev-vdW-DF2": -0.31}, "agreement": "The slab's 4 methods with dispersion agree on the sign, and span 0.27 eV, or 55% of r²SCAN+rVV10's value."}, {"quantity": "barrier, from the bound precursor to the saddle", "eV": {"r²SCAN+rVV10": 0.6, "HSE06-D3(BJ)": 0.65, "optB88-vdW": 0.52, "rev-vdW-DF2": 0.62}, "agreement": "The slab's 4 methods with dispersion span 0.13 eV, or 22% of r²SCAN+rVV10's value."}, {"quantity": "that top less the same reaction's on the clean face, each from its own reactants apart, in its own cell and at its own best site, which needn't be the same one", "eV": {"r²SCAN+rVV10": 0.92, "HSE06-D3(BJ)": 1.12, "optB88-vdW": 0.71, "rev-vdW-DF2": 0.8}, "agreement": "The slab's 4 methods with dispersion agree on the sign, and span 0.41 eV, or 45% of r²SCAN+rVV10's value."}, {"quantity": "reaction energy with all the products on the surface, from the layer and the gas apart", "eV": {"r²SCAN+rVV10": -0.69, "HSE06-D3(BJ)": -0.62, "optB88-vdW": -0.79, "rev-vdW-DF2": -0.51}, "agreement": "The slab's 4 methods with dispersion agree on the sign, and span 0.28 eV, or 41% of r²SCAN+rVV10's value."}], "notes": ["HSE06-D3(BJ)'s values are less sure, since the program warned of the products on the surface (dispersion reference change)."], "states": [{"state": "the reaction's top", "energy_eV": -0.49, "lengths_Å": {"Mo148–O84": 1.76, "Cl149–Ti80": 2.26, "Mo148–Cl149": 3.36, "O84–Ti80": 2.17}, "height_of_its_Mo_above_the_undisturbed_layer's_highest_heavy_atom_Å": -0.4, "other_changes_among_the_surface's_own_bonds": "Ti49–O137 formed, and O42–Ti80 and Ti80–O81 parted", "bonded_neighbours_Å": {"Cl149": "Ti80 2.26"}, "bader_charges_e": {"Ti80": 2.25, "O84": -1.0, "Mo148": 2.23, "Cl149": -0.57}, "moments_muB": {"cell": 1.0, "Mo148": 0.79}, "gap_eV": {"r²SCAN+rVV10": 1.16, "HSE06-D3(BJ)": 2.37}, "dipole_e_Å": 0.76}, {"state": "the products on the surface", "energy_eV": -0.69, "lengths_Å": {"Mo148–O84": 1.78, "Cl149–Ti80": 2.23, "Mo148–Cl149": 3.83, "O84–Ti80": 2.16}, "height_of_its_Mo_above_the_undisturbed_layer's_highest_heavy_atom_Å": -0.7, "other_changes_among_the_surface's_own_bonds": "Ti49–O137 formed, and O42–Ti80 and Ti80–O81 parted", "bonded_neighbours_Å": {"O84": "Mo148 1.78, Ti80 2.16, Ti49 2.33", "Cl149": "Ti80 2.23"}, "bader_charges_e": {"Ti80": 2.25, "O84": -1.0, "Mo148": 2.27, "Cl149": -0.54}, "moments_muB": {"cell": 1.0, "Mo148": 0.8}, "gap_eV": {"r²SCAN+rVV10": 1.05, "HSE06-D3(BJ)": 2.27}, "dipole_e_Å": 0.67}], "positions_Å": {"the reaction's top": "Ti49 9.03 2.39 15.92; Ti80 7.43 5.24 16.62; O84 8.89 3.99 17.62; O90 5.76 5.62 15.88; O91 8.50 5.53 15.27; O137 7.08 3.28 16.14; Mo148 8.76 3.89 19.38; Cl149 8.25 6.88 17.94; Cl150 6.33 4.31 18.89; Cl151 10.99 3.55 19.78; Cl152 8.11 2.02 20.45; Cl153 8.64 5.49 20.97"}}, {"sort": "an attack at the O that anchors the inhibitor, with a ligand going to the face's Ti", "equation": "[C₂H₃O₂]* + MoCl₅ → Cl* + [C₂H₃O₂]MoCl₄*", "outcome": "Its products didn't keep their bonds as DFT relaxed them."}], "not_searched": ["The layer leaves no site for exchange of its Cl with the face's O–H."], "rates": {"celsius": [250, 400, 550], "gas_pressure_Pa": 10, "log10_collisions_with_a_site_per_second": [4.1, 4.1, 4.0], "the_whole_molecule": {"vibrations": "estimated", "entropy_of_adsorption_J_per_mol_K_at_400_C_and_1_bar": -201, "desorption": {"log10_prefactor_per_second_at_400_C": 18.3, "arrhenius_activation_energy_eV_at_400_C": {"r²SCAN+rVV10": 1.01, "rev-vdW-DF2": 0.84, "optB88-vdW": 1.02, "HSE06-D3(BJ)": 1.01}, "log10_rate_constant_per_second": {"r²SCAN+rVV10": [8.6, 10.8, 12.2], "rev-vdW-DF2": [10.2, 12.0, 13.2], "optB88-vdW": [8.5, 10.7, 12.1], "HSE06-D3(BJ)": [8.6, 10.8, 12.1], "spread": [1.7, 1.3, 1.1]}}, "log10_share_of_sites_taken_if_it_did_not_react": {"r²SCAN+rVV10": [-4.5, -6.7, -8.1], "rev-vdW-DF2": [-6.0, -7.9, -9.1], "optB88-vdW": [-4.3, -6.6, -8.0], "HSE06-D3(BJ)": [-4.4, -6.7, -8.1], "spread": [1.7, 1.3, 1.1]}}, "reactions": [{"equation": "MoCl₅ → MoCl₄* + Cl*", "vibrations": "calculated and from the clean face and estimated", "over_its_transition_state_from_the_bound_molecule": {"log10_prefactor_per_second_at_400_C": 13.2, "arrhenius_activation_energy_eV_at_400_C": {"r²SCAN+rVV10": 0.66, "rev-vdW-DF2": 0.68, "optB88-vdW": 0.58, "HSE06-D3(BJ)": 0.71}, "log10_rate_constant_per_second": {"r²SCAN+rVV10": [6.8, 8.2, 9.2], "rev-vdW-DF2": [6.7, 8.1, 9.1], "optB88-vdW": [7.6, 8.8, 9.6], "HSE06-D3(BJ)": [6.4, 7.9, 8.8], "spread": [1.2, 0.9, 0.8]}}, "log10_reverse_rate_constant_per_second": {"r²SCAN+rVV10": [10.4, 10.9, 11.2], "rev-vdW-DF2": [10.3, 10.9, 11.2], "optB88-vdW": [10.3, 10.9, 11.2], "HSE06-D3(BJ)": [10.6, 11.1, 11.4], "spread": [0.3, 0.2, 0.2]}, "log10_rate_of_first_reaching_its_product_per_site_per_second": {"r²SCAN+rVV10": [2.4, 1.5, 1.0], "rev-vdW-DF2": [0.6, 0.2, -0.1], "optB88-vdW": [3.2, 2.2, 1.6], "HSE06-D3(BJ)": [1.9, 1.2, 0.8], "spread": [2.6, 2.0, 1.7]}, "log10_rate_per_site_per_second": {"r²SCAN+rVV10": [-8.0, -9.4, -10.2], "rev-vdW-DF2": [-9.7, -10.7, -11.3], "optB88-vdW": [-7.1, -8.6, -9.6], "HSE06-D3(BJ)": [-8.7, -9.9, -10.6], "spread": [2.6, 2.1, 1.7]}}]}, "notes_on_the_results": {"doubts": ["D3's coefficients for Mo switch near these structures, by a step of about 0.09 eV for each such atom, so HSE06-D3(BJ)'s values are less sure."]}}, "notes_on_the_results": {"doubts": ["This is one patch of 1.5 nm² of one glass, whose sites differ from each other and from other patches'. It has a hollow about 5 Å deep."]}, "run_times": ["annealing of the layer with the learned potential PET-MAD and D3(BJ), 2 runs (142 to 147 atoms): 449 to 777 s each on 16 vCPUs (AMD EPYC).", "search for the precursor's poses on the layer with the learned potential PET-MAD and D3(BJ), 2 runs (148 to 153 atoms): 666 to 1,077 s each on 16 vCPUs (AMD EPYC).", "search for the precursor's reaction in the layer with the learned potential PET-MAD and D3(BJ), 5 runs (148 to 153 atoms): 1,790 to 2,767 s each on 16 vCPUs (AMD EPYC, Intel Xeon).", "r²SCAN+rVV10 relaxation of a molecule in the DFT code, with the learned potential PET-MAD choosing the steps, 2 runs (2 to 6 atoms): 15 to 104 s each on 8 vCPUs (AMD EPYC).", "r²SCAN+rVV10 single point of a molecule in the DFT code, with a search for lower electronic states, 2 runs (2 to 6 atoms): 16 to 59 s each on 8 vCPUs (AMD EPYC).", "r²SCAN+rVV10 relaxation, with the learned potential PET-MAD choosing the steps, 20 runs (142 to 153 atoms): 43 to 2,273 s each on 16 vCPUs (AMD EPYC, Intel Xeon).", "anneals by molecular dynamics, and relaxations with a learned potential, and not DFT, 11 runs (148 to 153 atoms): 73 to 161 s each on one shared H100.", "r²SCAN+rVV10 single point, with a search for lower electronic states, 14 runs (142 to 153 atoms): 148 to 617 s each on 16 vCPUs (AMD EPYC, Intel Xeon).", "r²SCAN+rVV10 search for a saddle in the DFT code, with the learned potential PET-MAD choosing the steps, 5 runs (148 to 153 atoms): 315 to 1,816 s each on 16 vCPUs (AMD EPYC, Intel Xeon).", "r²SCAN+rVV10 held relaxation, with the learned potential PET-MAD choosing the steps, 3 runs (148 to 153 atoms): 514 to 2,163 s each on 16 vCPUs (Intel Xeon).", "rev-vdW-DF2 single point, with a search for lower electronic states, 2 runs (142 to 147 atoms): 76 to 85 s each on 16 vCPUs (AMD EPYC, Intel Xeon).", "optB88-vdW single point, with a search for lower electronic states, 2 runs (142 to 147 atoms): 62 to 72 s each on 16 vCPUs (AMD EPYC).", "HSE06-D3(BJ) single point, with a search for lower electronic states, 2 runs (142 to 147 atoms): 18 s each on one H200.", "rev-vdW-DF2 single point of a molecule in the DFT code, with a search for lower electronic states, 2 runs (2 to 6 atoms): 15 to 35 s each on 8 vCPUs (AMD EPYC).", "optB88-vdW single point of a molecule in the DFT code, with a search for lower electronic states, 2 runs (2 to 6 atoms): 11 to 36 s each on 8 vCPUs (AMD EPYC).", "HSE06-D3(BJ) single point of a molecule in the DFT code, with a search for lower electronic states (6 atoms): 16 s on one H200.", "rev-vdW-DF2 single points on 5 structures in the DFT code, with a search for lower electronic states (153 atoms): 1,839 s on 16 vCPUs (Intel Xeon).", "optB88-vdW single points on 5 structures in the DFT code, with a search for lower electronic states (153 atoms): 624 s on 16 vCPUs (AMD EPYC).", "HSE06-D3(BJ) single points on 5 structures in the DFT code, with a search for lower electronic states (153 atoms): 4,943 s on 16 vCPUs (Intel Xeon).", "r²SCAN+rVV10 force constants by finite differences in the DFT code, 2 runs (147 to 153 atoms): 103 to 1,312 s each on 16 vCPUs (AMD EPYC).", "r²SCAN+rVV10 force constants by finite differences in the DFT code (6 atoms): 446 s on 8 vCPUs (AMD EPYC).", "HSE06-D3(BJ) single point of a molecule in the DFT code, with a search for lower electronic states (2 atoms): 14 s on 8 vCPUs (AMD EPYC).", "rev-vdW-DF2 single points on 7 structures in the DFT code, with a search for lower electronic states (148 atoms): 935 s on 16 vCPUs (AMD EPYC).", "optB88-vdW single points on 7 structures in the DFT code, with a search for lower electronic states (148 atoms): 811 s on 16 vCPUs (AMD EPYC).", "HSE06-D3(BJ) single points on 7 structures in the DFT code, with a search for lower electronic states (148 atoms): 5,741 s on 16 vCPUs (AMD EPYC)."]}